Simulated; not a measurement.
{"formula": "Ca2CuO3", "space_group": "Immm", "property": "the elastic constants, and the bulk, shear and Young's moduli", "method": {"name": "small strains, starting from the crystal as relaxed in vdW-DF-cx", "program": "VASP 6.6.1", "run_in": "vdW-DF-cx", "as_run": ["VASP strained the relaxed crystal, in vdW-DF-cx."], "by_quantity": ["bulk modulus: vdW-DF-cx, Hill's mean"], "in_general": "The cell is strained slightly along each independent direction, its atoms are relaxed, and the elastic constants are read from the stresses, in the ground state's own method and magnetic order. The moduli are Hill's means for a dense polycrystal at 0 K. They say how a perfect crystal gives at first, and nothing of when it yields or breaks. Our DFT code, VASP or ABINIT gives the forces and stresses, and our own scripts fit the constants to them. Outside our DFT code they also relax the atoms, and they correct VASP's stress for its cutoff."}, "notes": ["VASP strained the relaxed crystal, in vdW-DF-cx."], "structure": {"cell": {"a": 3.225, "b": 3.788, "c": 12.065}, "sites": [["Ca", "4i", 0, 0, 0.351], ["Cu", "2a", 0, 0, 0], ["O", "2d", 0.5, 0, 0.5], ["O", "4i", 0, 0, 0.1608]], "relaxed_in": "vdW-DF-cx", "starting_structure": "a measured one from the Crystallography Open Database"}, "values": {"bulk_modulus_in_GPa": 121, "shear_modulus_in_GPa": 69, "Young's_modulus_in_GPa": 174}, "notes_on_the_results": {"notes": ["Elastic constants in GPa (atoms relaxed under strains of about 1%, x along a and y in the plane of a and b, averaged over magnetic domains): C₁₁ = 186, C₁₂ = 35.9, C₁₃ = 48.4, C₂₂ = 271, C₂₃ = 117, C₃₃ = 276, C₄₄ = 104, C₅₅ = 47.3, C₆₆ = 41.6.", "A polycrystal, by Hill's mean: bulk modulus 121 GPa, shear modulus 68.9 GPa, Young's modulus 174 GPa, Poisson's ratio 0.26."]}, "run_times": {"this_calculation": ["The learned potential PET-OMat, finite-difference Hessian to precondition DFT's relaxation, 9 runs (12 atoms): 9 to 11 s each on 4 vCPUs (AMD EPYC), summing to 92 s.", "VASP, vdW-DF-cx relaxation in a fixed cell for the elastic constants, 9 runs (12 atoms, 12×12×12 k-mesh, spin-polarised): from 47 min to 2.9 h (both of those: 2 steps) on 16 vCPUs (AMD EPYC), summing to 15 h.", "Together these used 237 vCPU-hours."]}}